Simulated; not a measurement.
{"formula": "Gd2CCl2", "space_group": "P-3m1", "property": "phonon spectrum", "method": {"name": "harmonic phonons by finite displacements in r²SCAN+rVV10", "program": "The DFT code for the forces and phonopy 4.13 for the dynamical matrices, with our own scripts for the force constants, their interpolation and the sums", "known_error": "In our tests of r²SCAN on magnetic insulators, mostly with a U, the highest optical frequency at Γ, without any longitudinal shift, was typically 1% from the measured one and at worst 35% (17 crystals), and the entropy, which lacks the spins' part, up to 22% too low (4). Those tests had phonopy's usual interpolation, and not this one, which hasn't been tested against measurement. It's least sure for the softest sound waves, which it can make too stiff or too soft, and so for the displacements, above all in layers, chains or molecules."}, "notes": ["The force constants are from frozen waves at 6 distinct wavevectors, on a superlattice that is at least 7 Å across.", "Its magnetic state has less symmetry than its space group, as has any distortion that comes with it, which can split modes, and where it makes two kinds of one named point, the softer is listed.", "The LO–TO splitting is from Born charges and ε∞ found by perturbation theory with PBEsol, on the crystal as relaxed in PBEsol, so the longitudinal modes and the highest frequency are less sure than the rest.", "The optical frequencies at Γ are without the shift of the longitudinal modes.", "The sums over the modes are given whether or not the crystal survives to each temperature, and leave out anharmonicity, thermal expansion and the spins' part.", "An instability between the calculated wavevectors could be missed, as could a weak one to a uniform strain.", "The Debye temperature is that of a Debye spectrum with the same mean frequency, and can lie far from the usual one, which rests on the sound waves.", "The remaining notes are on the crystal's structure and ground state.", "r²SCAN+rVV10 can choose the wrong magnetic order, or give one to a crystal that really has none."], "caution": "Some of these results are doubtful; see the notes after them.", "structure": {"cell": {"a": 3.751, "c": 9.214}, "sites": [["Gd", "2d", "1/3", "2/3", 0.1486], ["C", "1a", 0, 0, 0], ["Cl", "2d", "1/3", "2/3", 0.6617]], "relaxed_in": "r²SCAN+rVV10", "starting_structure": "a measured one from the Crystallography Open Database"}, "values": {"has_imaginary_modes": false, "highest_frequency_cm-1": 549, "optical_frequencies_at_gamma_cm-1": [84, 85, 123, 126, 149, 156, 156, 224, 259, 262, 266, 511], "highest_longitudinal_frequency_at_gamma_cm-1": 532, "frequencies_at_zone_boundary_cm-1": {"A": [15, 15, 31, 83, 84, 127, 130, 143, 152, 153, 256, 259, 260, 263, 539], "M": [87, 97, 98, 106, 131, 158, 161, 165, 191, 197, 221, 227, 288, 361, 499], "L": [87, 96, 98, 107, 130, 154, 166, 166, 193, 199, 213, 231, 288, 361, 499]}, "dispersion_cm-1": {"(ζ, 0, 0)": {"ζ = 0": [0, 0, 0, 84, 85, 125, 149, 155, 156, 174, 224, 261, 266, 467, 511], "ζ = 1/8*": [26, 42, 64, 87, 106, 136, 142, 157, 169, 183, 222, 254, 257, 486, 522], "ζ = 1/4*": [57, 67, 92, 107, 131, 137, 153, 161, 183, 192, 220, 238, 259, 435, 546], "ζ = 3/8*": [81, 84, 96, 111, 132, 160, 160, 161, 190, 195, 220, 228, 277, 384, 518], "ζ = 1/2": [87, 97, 98, 106, 131, 158, 161, 165, 191, 197, 221, 227, 288, 361, 499]}, "(ζ, ζ, 0)": {"ζ = 0": [0, 0, 0, 84, 85, 124, 149, 155, 156, 175, 224, 259, 266, 469, 511], "ζ = 1/6*": [60, 82, 89, 122, 130, 132, 159, 165, 185, 193, 219, 234, 265, 422, 537], "ζ = 1/4*": [80, 92, 104, 124, 130, 148, 170, 178, 189, 190, 218, 224, 314, 375, 473], "ζ = 1/3*": [88, 88, 110, 129, 130, 151, 177, 185, 186, 186, 219, 219, 353, 393, 396], "ζ = 1/2": [87, 97, 98, 106, 131, 158, 161, 165, 191, 197, 221, 227, 288, 361, 499]}, "(0, 0, ζ)": {"ζ = 0": [0, 0, 0, 84, 85, 123, 126, 149, 155, 156, 242, 259, 262, 266, 532], "ζ = 1/8*": [6, 6, 12, 84, 85, 124, 127, 148, 155, 156, 243, 259, 262, 266, 533], "ζ = 1/4*": [11, 11, 22, 84, 84, 125, 128, 146, 154, 154, 247, 259, 262, 265, 535], "ζ = 3/8*": [14, 14, 29, 83, 84, 127, 129, 144, 152, 153, 252, 259, 262, 263, 538], "ζ = 1/2": [15, 15, 31, 83, 84, 127, 130, 143, 152, 153, 256, 259, 260, 263, 539]}}, "density_of_states": {"bin_width_cm-1": 40, "percent_of_modes": [1, 6, 19, 18, 23, 12, 4, 2, 1, 4, 2, 2, 3, 3]}, "mean_frequency_cm-1": 198, "mean_frequency_by_element_cm-1": {"Gd": 121, "C": 389, "Cl": 180}, "debye_temperature_of_the_mean_frequency_K": 380, "widest_gap_cm-1": 14, "branch_groups": [{"branches": 10, "range_cm-1": [0, 199], "kinetic_energy_percent": {"Gd": 56, "Cl": 43}}, {"branches": 5, "range_cm-1": [213, 549], "kinetic_energy_percent": {"C": 58, "Cl": 34}}], "zero_point_energy_meV_per_atom": 36.9, "vibrational_free_energy_meV_per_atom": {"50 K": 36, "100 K": 33, "200 K": 16, "298 K": -12, "600 K": -138, "1000 K": -364}, "vibrational_entropy_J_per_K_mol_atoms": {"50 K": 3.0, "100 K": 10.2, "200 K": 22.5, "298 K": 31.2, "600 K": 47.8, "1000 K": 60.3}, "isochoric_heat_capacity_J_per_K_mol_atoms": {"50 K": 6.4, "100 K": 14.4, "200 K": 20.7, "298 K": 22.7, "600 K": 24.3, "1000 K": 24.7}, "isochoric_specific_heat_at_298_K_J_per_g_K": 0.286, "mean_on_site_force_constant_N_per_m": {"Gd": 163, "C": 115, "Cl": 71}, "rms_displacement_along_one_axis_at_298_K_Å": {"Gd": 0.079, "C": 0.092, "Cl": 0.1}, "rms_displacement_along_one_axis_at_0_K_Å": {"Gd": 0.033, "C": 0.064, "Cl": 0.054}, "rms_displacement_by_axis_at_298_K_Å": {"Gd": {"c": 0.088, "perpendicular to c": 0.074}, "C": {"c": 0.098, "perpendicular to c": 0.089}, "Cl": {"c": 0.097, "perpendicular to c": 0.101}}}, "ground_state": {"method": "r²SCAN+rVV10", "program": "dft", "energy_above_hull_meV_per_atom": 13, "magnetic_order": "antiferromagnetic", "kind_of_order_is_decided_in_this_method": false}, "notes_on_the_results": {"notes": ["For the interpolation, each force constant, apart from the dipoles' part, which is summed by Ewald's method, is shared among its pair's periodic images, with weights that fall as the seventh power of their distance, and the shares are then adjusted to meet Born and Huang's conditions of rotational invariance and zero stress. That leaves the modes at the superlattice's own wavevectors as they were calculated.", "The zone's boundary is listed only where a wave doubles the cell. The softest mode there has 82% of its kinetic energy on Gd and 16% on Cl, and moves the atoms mostly perpendicular to c.", "The displacements are rough, since they rest on long waves that slide layers, chains or molecules past one another.", "The forces are those of its calculated antiferromagnetic order at 0 K.", "The dispersion's lines are in the reciprocal axes of the conventional cell, and run from Γ up to the wave that doubles the primitive cell. A point with * is interpolated, which is least sure for the lowest branches, and can make a real mode imaginary, or an imaginary one real. At ζ = 0 the longitudinal modes have their shift for that direction. On a superlattice under 10 Å across, a low mode with * can be off by half or more, as one was in our test of HfVGe. The moments make some equivalent directions unlike. Each line is only one of those, and its indices don't say which.", "The remaining notes are on the crystal's structure and ground state.", "The magnetic order is undecided, since the lowest states are too close to rank with confidence.", "The gap depends on the order: in r²SCAN+rVV10 and on the same k-points, another state, with a net moment of 14.0 μB per formula unit, has a gap that is 0.40 eV narrower.", "At its size, the gap in r²SCAN+rVV10 is typically 20 to 40% too narrow, by our tests, and can be under half the real one."]}, "run_times": {"this_property": ["r²SCAN+rVV10 single point, 49 runs (spin-polarised): from 13 s (10 atoms, 120 k-points) to 41 s (20 atoms, 60 k-points) on 16 vCPUs, summing to 22 min.", "PBEsol single point, 2 runs (10 atoms, spin-polarised): 11 s (36 k-points) and 29 s (192 k-points) on 4 vCPUs (AMD EPYC).", "PBEsol relaxation, 2 runs (10 atoms, spin-polarised): 11 s (168 k-points, 2 steps) and 16 s (96 k-points, 9 steps) on 16 vCPUs (AMD EPYC).", "PBEsol single point with band energies, 3 runs (10 atoms, 168 k-points, spin-polarised): from 12 s (bands at 44 k-points) to 16 s (bands at 180 k-points) on 16 vCPUs, summing to 41 s.", "PBEsol DFPT permittivity and Born charges with their ground state (10 atoms, 168 k-points, further k-points of its own for the field's response, spin-polarised): 1.7 min on 16 vCPUs (AMD EPYC).", "phonopy, phonon spectrum and thermal properties from given force constants (5 atoms): 3 s on 4 vCPUs (Intel Xeon).", "phonopy, phonon spectrum and thermal properties from given force constants (5 atoms): 18 s on 1 vCPU (Intel Xeon).", "phonopy, phonon density of states from given force constants (5 atoms): 8 s on 1 vCPU (Intel Xeon).", "phonopy, phonon dispersion from given force constants (5 atoms): 1 s on 1 vCPU (Intel Xeon).", "Together these used 6.6 vCPU-hours."]}}